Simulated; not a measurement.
{"formula": "AgBr", "space_group": "Fm-3m", "property": "the gap in a hybrid that is tuned to an exact condition in this crystal", "method": {"name": "an optimally tuned hybrid, starting from the crystal as relaxed in r²SCAN", "program": "Our DFT code; Quantum ESPRESSO 7.5 and the patched development version 8.0dev_s227 for the tuning; Wannier90 4.0.3", "run_in": "an optimally tuned hybrid with spin–orbit coupling", "in_general": "It is a PBE-based variant of Wing et al.'s hybrid (arXiv:2012.03278). Exact exchange has a share 1/ε∞ at long range. At short range it is tuned until removing an electron from a valence Wannier function costs its level's depth. Elements beyond Ni bring spin–orbit coupling. On 16 simple solids' measured cells, ours missed measured gaps by 0.13 eV on average, 0.4 at worst, allowing for omitted zero-point motion. Quantum ESPRESSO gives the energies, Wannier90 the function, pydefect the images' term and our DFT code the bands. Our own scripts find the share and the function's level and spread, and take spin–orbit coupling and off-mesh edges from a simpler hybrid.", "caveats": ["With r²SCAN's permittivity in place of a hybrid's, this version's gaps lay 0.1 eV under the published method's on average in 16 solids, and 0.3 eV under at most."]}, "notes": ["The crystal as relaxed in r²SCAN was calculated, with no atom moved, in a hybrid based on PBE whose share of exact exchange changes smoothly with the distance between electrons, from one value to another, and is half-way at 1.3 Å. That distance, set by a range parameter of 0.2 per bohr, is held fixed. Quantum ESPRESSO and Wannier90 tuned the share, and our DFT code gave the bands."], "caution": "Some of these results are doubtful; see the notes after them.", "structure": {"cell": {"a": 5.785}, "sites": [["Ag", "4a", 0, 0, 0], ["Br", "4b", 0.5, 0.5, 0.5]], "relaxed_in": "r²SCAN", "starting_structure": "a measured one from the Crystallography Open Database"}, "values": {"band_gap_by_the_optimally_tuned_hybrid_in_eV": 2.82, "excess_of_the_least_direct_gap_over_the_band_gap_by_the_optimally_tuned_hybrid_in_eV": 1.6, "tuned_share_of_exact_exchange_at_short_range_in_%": 36.6, "spread_of_the_Wannier_function_that_it's_tuned_on_in_Å²": 1.88}, "notes_on_the_results": {"notes": ["At long range the share is 19.1%, the inverse of the electronic permittivity, which by perturbation theory in r²SCAN is 5.22.", "The share at short range was tuned on a Wannier function of the topmost isolated valence bands (8 per formula unit). Of the functions nearest to Br, which make up 66% of the levels near the valence top, it had the highest mean level in a first trial. Its centre is at Br, and its spread is 1.88 Å². The functions nearest to Ag make up 34%, and tuning on one of them could move the gap by a few tenths of an eV or more.", "In exact theory, taking an electron out of the highest filled level costs just that level's depth. A solid's bands are too spread out to show whether a hybrid obeys this, so it is asked of the function. In a cell of 32 atoms, with 0.43 eV added for the hole's periodic images, taking the electron out cost 0.18 eV more than the depth at a share of 28%, and 0.03 eV more than the depth at a share of 35%. A straight line through those gives the tuned share, 36.6%. An error of a tenth in the images' term would move that by 2.1 points.", "Band gap in the tuned hybrid, with spin–orbit coupling: 2.82 eV, indirect, from L to Γ. The least direct gap is 4.43 eV, at Γ. Without the coupling the band gap is 2.94 eV."]}, "run_times": {"this_calculation": ["Our DFT code, r²SCAN DFPT permittivity and Born charges with their ground state (2 atoms, 6×6×6 k-mesh, 6×6×6 k-mesh for the field's response in a reduced basis): 14 s on 4 vCPUs (Intel Xeon).", "pydefect, image-charge correction: 2 s on 4 vCPUs (AMD EPYC).", "Our DFT code, PBE-based global hybrid single point with band energies (2 atoms, 7×7×7 k-mesh, bands at 2 k-points): 8 s on 16 vCPUs (Intel Xeon).", "Our DFT code, range-separated hybrid single point (2 atoms, 7×7×7 k-mesh): 12 s on 16 vCPUs (Intel Xeon).", "Our DFT code, r²SCAN+SOC single point with band energies (2 atoms, 5×5×5 k-mesh, with a search for the band edges over many further k-points): 7 s on 4 vCPUs (Intel Xeon).", "Our DFT code, PBE-based global hybrid+SOC single point with band energies (2 atoms, 7×7×7 k-mesh, bands at 1 k-point): 30 s on 16 vCPUs (Intel Xeon)."]}}